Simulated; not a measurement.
{"formula": "Mg5AgAu2In2", "space_group": "P4/mbm", "property": "plasma frequency and Fermi velocity", "method": {"name": "r²SCAN", "program": "The DFT code and BoltzTraP2 26.3.1", "known_error": "In our tests on 28 metals, its plasma frequencies missed the measured ones by 13% in the median and were mostly too high, most of all in the magnets Fe and FeSn, at 1.7 and 2.6 times the measured."}, "notes": ["BoltzTraP2 interpolated the bands from 2313 irreducible k-points. The sums over the Fermi surface are at 300 K, without spin–orbit coupling. The plasma frequency is Drude's, unscreened. All electrons are taken to have one mean free path λ, which isn't calculated. Correlations that make electrons heavier are left out."], "caution": "The crystal's structure or ground state is in some doubt; see the notes after the results.", "values": {"plasma_frequency_eV": 5.83, "rms_fermi_velocity_1e5_m_per_s": 9.17, "resistivity_times_mean_free_path_1e-16_ohm_m2": 14.3, "lowest_plasma_frequency_eV": 5.61, "highest_plasma_frequency_eV": 6.23, "resistivity_times_mean_free_path_along_best_axis_1e-16_ohm_m2": 11.9, "resistivity_times_mean_free_path_along_worst_axis_1e-16_ohm_m2": 15.9}, "structure": {"cell": {"a": 11.476, "c": 3.174}, "sites": [["Mg", "2c", 0, 0.5, 0.5], ["Mg", "8j", 0.0341, 0.2017, 0.5], ["Ag", "2a", 0, 0, 0], ["Au", "4g", 0.3651, 0.8651, 0], ["In", "4g", 0.1864, 0.6864, 0]], "relaxed_in": "r²SCAN", "starting_structure": "a calculated one from the Alexandria database"}, "ground_state": {"method": "r²SCAN", "program": "dft", "energy_above_hull_meV_per_atom": 76, "magnetic_order": "none"}, "notes_on_the_results": {"notes": ["The plasma frequency is 5.61 eV in the ab plane and 6.23 along c, with a root mean square of 5.83. On their own k-mesh, these sums have 0.32 states per eV and atom at the Fermi level.", "The resistivity times λ is 15.9 × 10⁻¹⁶ Ω m² in the ab plane and 11.9 along c, with a harmonic mean of 14.3.", "The remaining notes are on the crystal's structure and ground state.", "The crystal's relaxation moved far from the starting structure."]}, "run_times": {"this_property": ["r²SCAN single point with band energies, 14 runs (20 atoms, 108 k-points): from 13 s (bands at 72 k-points) to 2.2 min (bands at 320 k-points) on 16 vCPUs, summing to 15 min.", "BoltzTraP2, band interpolation and Boltzmann transport, 6 runs (20 atoms): from 7 s (9 bands, 33 irreducible k-points) to 61 s (10 bands, 2,313 irreducible k-points) on 4 vCPUs (AMD EPYC), summing to 2.2 min.", "Together these used 4.2 vCPU-hours."]}}